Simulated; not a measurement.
{"formula": "ErGa6", "space_group": "P4/nbm", "property": "relaxed structure and formation energy", "method": {"name": "r²SCAN", "program": "our DFT code", "known_error": "On compounds of trivalent lanthanides with 4f in the core in our tests, it missed measured volumes by 1.5% and five formation enthalpies by 0.1 eV per atom on average. Its competing phases and elements may have used one too. Put on one zero, their energies agreed within 0.13 meV per atom in nine of ten, but about one magnetic run in fifty ended in another state."}, "notes": ["A learned potential took the relaxation's first steps, and DFT finished it. No distortion of lower symmetry was looked for, except any that an order of spins or orbitals brings, so the crystal may be unstable against one.", "The hull is built from a list of measured and predicted phases of these elements, in the same method. Most of those were relaxed by a learned potential and then loosely by DFT, which in a few left the potential's cell as it was.", "The states at the Fermi level are averaged over about 0.1 eV.", "A label such as Ga1 counts that element's sites, in the structure's order.", "Our list of phases has no other structure of this formula, so none was compared.", "Er is calculated as trivalent, with its 4f electrons held in the core, so their moment and levels are left out. Its PAW file is pslibrary's, regenerated with an added f projector that was set by agreement with VASP.", "Holding 4f in the core leaves false steps in formation energy from one lanthanide to the next. The energy above the hull mostly cancels these steps. A frozen 4f shell overstates the lanthanides' contraction. In our r²SCAN tests against measured cells, insulators' volumes were typically 2% too large with Pr or Nd and 1 to 2% too small with Dy to Tm, against 0.5% too large with Y, La or Lu."], "structure": {"origin_choice": 2, "cell": {"a": 5.9, "c": 7.463}, "sites": [["Er", "2c", 0.75, 0.25, 0], ["Ga", "4g", 0.25, 0.25, 0.1619], ["Ga", "8m", 0.071, 0.929, 0.3517]], "relaxed_in": "r²SCAN", "before_relaxation": {"source": "a calculated one from the Materials Project", "space_group": "P4/nbm", "origin_choice": 2, "cell": {"a": 5.892, "c": 7.467}, "sites": [["Er", "2c", 0.75, 0.25, 0], ["Ga", "4g", 0.25, 0.25, 0.1614], ["Ga", "8m", 0.0718, 0.9282, 0.3516]]}}, "values": {"formation_energy_eV_per_atom": -0.325, "energy_above_hull_meV_per_atom": 0, "band_gap_eV": 0.0, "states_at_fermi_level_per_eV_per_atom": 0.16, "unenhanced_sommerfeld_coefficient_mJ_per_K2_per_mol_of_atoms": 0.37, "density_g_per_cm3": 7.49, "volume_Å3_per_atom": 18.56, "magnetic_order_without_4f_moments": "none", "dimensions_of_bonding": 3, "is_polar": false, "nearest_neighbours_Å": {"Ga–Ga": 2.42, "Er–Ga": 3.02}, "neighbours": {"Er": "12 Ga (4 at 3.02 and 8 at 3.19 Å)", "Ga1": "5 Ga (1 at 2.42 and 4 at 2.59 Å) and 4 Er at 3.19 Å", "Ga2": "10 Ga (3 at 2.51 to 2.59 and 7 at 2.99 to 3.07 Å) and 1 Er at 3.02 Å"}, "lowest_mixture_of_other_formulas": [{"formula": "ErGa3", "space_group": "P6_3/mmc", "share_of_atoms": 0.571, "formation_energy_eV_per_atom": -0.559, "structure_is_from": "the Materials Project"}, {"formula": "Ga", "share_of_atoms": 0.429}], "energy_above_that_mixture_meV_per_atom": -6}, "notes_on_the_results": {"notes": ["The formation energy is relative to hcp Er (taken without spin, though weak 5d moments would lower it by about 20 meV per atom) and α-Ga.", "The ErGa₃ in the mixture lies 14 meV per atom below a measured form, which is in space group Pm-3m (COD 1525486).", "The relaxed crystal is itself among the listed phases, one from the Materials Project, and the Materials Project or the COD lists a sample in its space group.", "No moments survive from a start with parallel spins.", "Its electrons could fill whole bands, but these overlap the next by at least 1.27 eV."]}, "run_times": {"relaxation_and_ground_state": ["The learned potential PET-OMat, first guess at the structure, which DFT may not use (14 atoms): 6 s on 4 vCPUs (AMD EPYC).", "Our DFT code, r²SCAN single point, 4 runs (14 atoms): from 14 s (150 k-points, light settings) to 25 s (150 k-points, spin-polarised, light settings) on 4 vCPUs (AMD EPYC), summing to 79 s.", "Our DFT code, r²SCAN relaxation (14 atoms, 150 k-points, 6 steps): 10 s on 16 vCPUs (AMD EPYC).", "Our DFT code, r²SCAN single point with band energies (14 atoms, 192 k-points, bands at 90 k-points): 11 s on 16 vCPUs (AMD EPYC).", "Together these used 11 vCPU-minutes."]}}